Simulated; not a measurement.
{"formula": "CaY2ZrO6", "space_group": "R3", "property": "Pockels effect", "method": {"name": "r²SCAN perturbation theory for χ⁽²⁾, the Raman tensors, the Born charges and the vibrations at Γ, in a clamped cell at 0 K and at low optical frequency", "program": "The DFT code, with our own scripts for combining those by Veithen, Gonze and Ghosez's formula", "known_error": "In our tests on ten bulk crystals with gaps over 1.5 eV in r²SCAN, a main entry was typically 16% from the measured one and 0.6 to 1.3 times it, but three or four times off against films of AlN and GaN, and other entries were rougher."}, "notes": ["r is in Voigt's notation, with x along a and z along c. Symmetry gives the entries that aren't listed, and all change sign in the inverted crystal.", "Each largest value is over all polarisations of the light and directions of the field. The field's sense, which isn't given, is the one that makes r positive, and its parts' signs follow that.", "A field E changes the refractive index n by −n³rE/2.", "The remaining notes are on the crystal's structure and ground state.", "The gap in r²SCAN is typically 20 to 30% too narrow, by our tests."], "structure": {"cell": {"a": 5.707, "c": 14.949}, "sites": [["Ca", "3a", 0, 0, 0], ["Y", "3a", 0, 0, 0.2188], ["Y", "3a", 0, 0, 0.7207], ["Zr", "3a", 0, 0, 0.5086], ["O", "9b", 0.01, 0.3697, 0.7807], ["O", "9b", 0.0586, 0.6748, 0.2741]], "relaxed_in": "r²SCAN", "starting_structure": "a calculated one from the Alexandria database"}, "values": {"largest_r_pm_per_V": 1.71, "largest_n3r_pm_per_V": 13.3, "largest_n3r_over_the_permittivity_along_the_field_pm_per_V": 0.89, "of_the_largest_r": {"light_polarised": "at θ = 71° from z and φ = 5° from x", "field": "at θ = 58° from z and φ = −7° from x", "electrons_part_pm_per_V": 0.27, "ions_part_pm_per_V": 1.44, "clamped_permittivity_along_the_field": 14.9, "vibrations_that_give_most": [{"frequency_cm-1": 253, "part_pm_per_V": 0.66, "kinetic_energy": "62% on O, 17% on Y and 15% on Ca"}, {"frequency_cm-1": 376, "part_pm_per_V": 0.52, "kinetic_energy": "91% on O"}, {"frequency_cm-1": 245, "part_pm_per_V": 0.35, "kinetic_energy": "47% on O, 28% on Ca and 25% on Y"}]}, "r_pm_per_V": {"r11": -1.3, "r33": -0.98, "r13": -0.9, "r51": -0.46, "r41": -0.1, "r22": 0.08}, "electrons_parts_pm_per_V": {"r11": -0.24, "r33": -0.05, "r13": -0.08, "r51": -0.09, "r41": 0.0, "r22": 0.07}, "ions_parts_pm_per_V": {"r11": -1.06, "r33": -0.93, "r13": -0.81, "r51": -0.37, "r41": -0.1, "r22": 0.01}, "refractive_indices_for_light_polarised": {"across c": 1.985, "along c": 1.93}}, "ground_state": {"method": "r²SCAN", "program": "dft", "energy_above_hull_meV_per_atom": 43, "magnetic_order": "none"}, "notes_on_the_results": {"notes": ["The electrons' response keeps r²SCAN's own gap, which is about 5.2 eV on its k-mesh, though a mesh can miss the band edges. The cell is clamped, as above its acoustic resonances, so the part that a piezoelectric strain adds is left out.", "The product n³r is largest for about the same light and field as r.", "The ratio of n³r to the clamped permittivity along the field is largest for about the same light and field as r."]}, "run_times": {"this_property": ["r²SCAN DFPT Raman tensors and χ⁽²⁾ with their ground state (10 atoms, 3×3×3 k-mesh, further k-points of its own for the field's response): 54 s on 16 vCPUs (Intel Xeon).", "r²SCAN DFPT Γ-point phonons, permittivity and Born charges with their ground state (10 atoms, 4×4×4 k-mesh, further k-points of its own for the field's response): 19 s on 16 vCPUs (AMD EPYC).", "Together these used 19 vCPU-minutes."]}}